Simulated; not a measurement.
{"formula": "La2Ni4ZnSn3", "space_group": "P-4m2", "property": "orbital make-up of the electronic states", "method": {"name": "r²SCAN, with Löwdin's projections of the states", "program": "our DFT code", "known_error": "In our tests on 61 crystals, our DFT code and VASP agreed within 0.05 eV on a centre and 1 point on a share nine times in ten, but another choice of orbitals often changes a share by 10 to 60% of itself, and typically moves a centre by 0.1 eV, or by 0.3 for an early metal's d and 0.7 for a metal's p."}, "notes": ["Our DFT code projects the states on free atoms' orbitals, made orthogonal by Löwdin's method, and our own script averages over energy, so counts and shares are approximate.", "A shell's centre is the mean energy of the middle 80% of its filled states, over all its element's atoms, and its marks are the means around their 10% and 90% points. Its count includes its share of the bonds, so a formally empty shell has one too.", "In our tests against measurement (in arXiv:1505.05245 and arXiv:2007.11150), r²SCAN put the d states of Zn and Cd 1.6 to 3.2 eV too high.", "Energies are from the Fermi level, and states are counted down to −12 eV, or −17 for La 5d, Zn 3d, Sn 5s and Sn 5p. A shell may have gaps between its marks, so its centre is a mean and needn't be a level. Weight in a distant band can pull a mark far out, and the centre too.", "Densities of states are of both spins, and are converged to about 5%, except beside narrow peaks and in dips. Those at the Fermi level are averaged over about 0.1 eV, so beside a steep edge they take in its tail.", "The rest of the states lies in shells that aren't named, such as most elements' outer s, or in no orbital, as between the atoms. Most metals' empty p shells aren't projected on, so their neighbours' counts and shares take in part of that weight.", "The d shell of La is wide enough to take in part of the neighbours' states, so its weight in the filled states and at the Fermi level can be too high.", "The f shell of La is empty in the free atom, so its count is mixed in from other states, and its weight in the filled states and at the Fermi level depends much on the projection.", "These states are calculated without spin–orbit coupling, which would split Sn 5p."], "structure": {"cell": {"a": 4.44, "c": 9.956}, "sites": [["La", "2g", 0, 0.5, 0.2447], ["Ni", "1a", 0, 0, 0], ["Ni", "1b", 0.5, 0.5, 0], ["Ni", "2g", 0, 0.5, 0.6188], ["Zn", "1c", 0.5, 0.5, 0.5], ["Sn", "1d", 0, 0, 0.5], ["Sn", "2g", 0, 0.5, 0.8729]], "relaxed_in": "r²SCAN", "starting_structure": "a calculated one from the Alexandria database"}, "values": {"filled_shells": {"La 5d": {"electrons_per_atom": 2.3, "centre_eV": -2.37, "lower_mark_eV": -6.8, "upper_mark_eV": -0.3}, "La 4f": {"electrons_per_atom": 0.2, "centre_eV": -1.62, "lower_mark_eV": -4.3, "upper_mark_eV": -0.2}, "Ni 3d": {"electrons_per_atom": 8.9, "centre_eV": -1.66, "lower_mark_eV": -2.7, "upper_mark_eV": -0.8}, "Zn 3d": {"electrons_per_atom": 10.0, "centre_eV": -7.25, "lower_mark_eV": -7.3, "upper_mark_eV": -7.1}, "Sn 5s": {"electrons_per_atom": 1.4, "centre_eV": -7.76, "lower_mark_eV": -8.9, "upper_mark_eV": -4.0}, "Sn 5p": {"electrons_per_atom": 3.0, "centre_eV": -2.75, "lower_mark_eV": -4.9, "upper_mark_eV": -0.6}}, "states_at_the_fermi_level_per_eV_per_atom": 0.67, "mean_states_per_eV_per_atom_in_ranges_from_the_fermi_level": {"−1.5 to 0 eV": 1.36, "−0.3 to 0 eV": 0.72, "0 to 0.3 eV": 0.7, "0 to 1.5 eV": 0.47}, "shares_at_the_fermi_level_percent": {"Ni 3d": 39, "La 5d": 24, "Sn 5p": 22, "La 4f": 2, "Sn 5s": 2, "the rest": 11}, "states_at_the_fermi_level_per_eV_per_atom_of_its_element": {"La 5d": 0.82, "La 4f": 0.082, "Ni 3d": 0.66, "Zn 3d": 0.011, "Sn 5s": 0.035, "Sn 5p": 0.49}}, "ground_state": {"method": "r²SCAN", "program": "our DFT code", "energy_above_hull_meV_per_atom": 26, "magnetic_order": "none"}, "notes_on_the_results": {"notes": ["Within 1.5 eV of the Fermi level the density of states, per eV and atom and averaged over about 0.1 eV, is highest (4.83) at −1.45 eV. It stays above half of that from −1.73 to −1.27 eV, which reaches beyond those 1.5 eV. Within 1.5 eV of the Fermi level it is lowest (0.32) at the upper end of that range."]}, "run_times": {"this_property": ["Our DFT code, r²SCAN single point with density of states (10 atoms, 256 k-points, 1,575-point k-mesh for the density of states): 44 s on 16 vCPUs (AMD EPYC)."]}}